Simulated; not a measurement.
{"material": "amorphous In₄₉Zn₂₆Sn₂₅ oxide", "family": "amorphous oxide semiconductors", "design": {"base": "In", "second": "Zn", "second_percent": 26, "third": "Sn", "third_percent": 25, "fourth": null, "fourth_percent": 0}, "nominal_atomic_percent": {"In": 19.64, "O": 59.92, "Sn": 10.02, "Zn": 10.42}, "method": "One cell of this glass, which learned potentials quenched from the melt and DFT then relaxed. One cell's values scatter about the glass's. Springs kept the hot anions from pairing. So fast a quench leaves more disorder than a real glass has, and the composition may really crystallise or unmix. VASP then calculated the cells in r²SCAN+rVV10 at one k-point, without spin. A cell counts as relaxed if no force is over 0.15 eV/Å. A learned potential proposes how the ions follow a strain or a field, and directions in which it slides are pinned. That can leave one cell's modulus a fifth too high. The moduli are Voigt's averages, an upper bound. Neighbours are counted within 1.32 times the cation's usual distance to its three nearest anions, and their means are over the cations. The mean bond length averages each kind of bond's median. The formation energy is from the elements' crystals and molecules, whose runs had their own cutoff and k-meshes, with no correction. The electrons' responses are plain r²SCAN's. ε∞ is from our DFT code, by perturbation theory on a 3×3×3 mesh, with the cells as VASP had relaxed them. The ions' part of κ is VASP's, with Born charges from a finite field at one k-point. The spectrum is VASP's, of independent electrons on a 3×3×3 mesh, with the empty bands raised by HSE06's shift. Tauc's line is fitted where α is 30,000 to 200,000 per cm, and no gap is given where it ends well below the cells' lowest transitions. The index is at 633 nm, from our DFT code's ε∞, with that spectrum's dispersion.", "check_against_measurements": {"summary": "Against measurements on dense films and bulk glasses of oxides and oxynitrides, this method's mean error, and its root-mean-square error in a change, were: density 1% low and 5% (45 cases); Young's modulus 18% low and 21% (29 cases); index 1% high and 3% (34 cases); dielectric constant κ 3% low and 37% (76 cases); Tauc gap 13% low and 23% (31 cases, and 1 with no value). Over amorphous materials of all sorts, they were 1% high and 2% for 50 bond lengths, and 1% high and 13% for 53 coordination numbers. No formation energy or thermal conductivity was compared. Those cases had ε∞ from VASP's finite field at one k-point, so the index and κ with our DFT code's ε∞ haven't been compared with measurements.", "properties": {"density": {"bar": "met", "least_change_taken_as_resolved": "12%"}, "Young's modulus": {"bar": "missed, with an error in a change of 21% (23% among films), against a bar of 11% and 64% for predicting no change", "least_change_taken_as_resolved": "26%"}, "refractive index": {"bar": "missed, with an error in a change of 4.1% among films, against a bar of 3.5% and 19% for predicting no change", "least_change_taken_as_resolved": "7%"}, "dielectric constant κ": {"bar": "missed, with an error in a change of 37% (45% among films), against a bar of 15% and 90% for predicting no change", "least_change_taken_as_resolved": "57%"}, "mean bond length": {"bar": "missed, with an error in a change of 2.7% among films, against a bar of 2% and 22% for predicting no change", "least_change_taken_as_resolved": "4%"}, "mean coordination number": {"bar": "missed, with an error in a change of 13% (15% among films), against a bar of 10% and 69% for predicting no change", "least_change_taken_as_resolved": "17%"}}}, "atoms_in_the_cell": {"In": 20, "O": 60, "Sn": 10, "Zn": 10}, "density_g_per_cm3": 6.398, "youngs_modulus_gpa": 98.691, "mean_coordination": 5.275, "mean_bond_length_angstrom": 2.094, "formation_energy_ev_per_atom": -1.71, "static_dielectric_constant": 13.985, "refractive_index": 2.161, "bulk_modulus_gpa": 107.876, "shear_modulus_gpa": 36.619, "electronic_dielectric_constant": 4.352, "hse06_gap_between_levels_at_gamma_ev": 2.035, "failures": [], "structure_from_the_learned_potential": {"cubic_cell_side_angstrom": 11.002, "positions_angstrom": {"In": [[2.15, 2.773, 6.703], [10.05, 6.831, 1.37], [4.653, 1.459, 8.802], [5.271, 1.024, 2.691], [8.252, 3.569, 2.655], [4.838, 4.599, 7.712], [4.018, 8.129, 8.058], [10.149, 9.723, 10.315], [7.501, 2.479, 7.835], [4.903, 9.847, 0.144], [7.472, 9.213, 2.971], [8.962, 3.863, 10.452], [4.673, 4.007, 2.676], [2.455, 1.049, 0.692], [10.335, 0.443, 2.817], [10.551, 10.736, 6.547], [7.848, 5.212, 5.887], [9.107, 8.031, 6.339], [2.287, 6.715, 1.908], [1.079, 3.554, 2.506]], "O": [[8.909, 1.807, 6.255], [2.542, 5.934, 10.919], [5.685, 9.177, 6.573], [3.112, 9.946, 7.316], [10.062, 2.56, 2.944], [8.67, 10.651, 3.794], [5.736, 3.219, 9.092], [3.882, 7.243, 6.18], [5.586, 8.786, 3.766], [4.08, 8.028, 1.139], [5.6, 5.03, 1.058], [2.826, 4.919, 3.019], [8.841, 1.98, 9.326], [0.105, 0.825, 4.876], [8.211, 10.259, 9.752], [2.974, 3.339, 8.691], [0.884, 8.018, 1.023], [2.639, 7.651, 3.742], [10.731, 8.946, 5.435], [1.994, 3.123, 0.646], [6.317, 0.672, 7.605], [0.456, 5.483, 1.998], [0.997, 1.069, 7.687], [9.427, 10.878, 0.998], [3.906, 2.264, 3.88], [1.194, 5.807, 8.734], [4.803, 6.286, 9.026], [1.293, 3.127, 4.613], [6.426, 2.96, 3.358], [9.466, 6.083, 6.861], [10.927, 3.585, 9.917], [7.925, 8.061, 8.137], [8.483, 10.109, 6.673], [0.096, 3.475, 6.951], [3.141, 10.462, 4.479], [7.908, 4.775, 8.929], [6.599, 10.609, 1.607], [2.454, 8.566, 9.429], [8.307, 7.581, 2.114], [1.269, 1.161, 2.398], [1.272, 6.173, 5.568], [8.732, 5.046, 1.175], [7.688, 7.273, 4.946], [3.943, 1.555, 6.73], [6.45, 3.58, 6.413], [0.016, 9.591, 8.307], [0.864, 10.955, 10.535], [5.08, 5.778, 4.248], [3.54, 4.268, 6.141], [9.031, 4.249, 4.541], [4.543, 2.376, 1.208], [5.918, 0.7, 10.368], [5.912, 0.585, 4.788], [3.337, 0.33, 9.879], [5.415, 9.176, 9.237], [7.7, 2.584, 0.729], [3.809, 10.719, 1.73], [6.291, 6.155, 6.972], [6.682, 7.208, 10.738], [10.107, 7.555, 10.273]], "Sn": [[3.104, 5.802, 4.893], [5.719, 7.458, 5.282], [1.809, 10.481, 8.805], [6.989, 6.535, 8.934], [7.022, 9.861, 8.166], [1.121, 7.295, 10.086], [4.439, 10.712, 5.944], [10.337, 2.779, 5.128], [1.798, 4.25, 10.015], [7.743, 0.635, 0.142]], "Zn": [[7.115, 6.257, 1.331], [2.227, 1.144, 4.089], [7.775, 0.419, 5.341], [5.311, 2.573, 5.221], [5.806, 3.238, 0.058], [3.781, 9.145, 2.998], [1.221, 8.027, 4.963], [4.7, 6.561, 0.023], [10.648, 2.238, 8.534], [0.24, 5.475, 7.046]]}}, "structure_relaxed_by_dft": {"cubic_cell_side_angstrom": 10.978, "positions_angstrom": {"In": [[2.143, 2.762, 6.688], [10.024, 6.806, 1.356], [4.638, 1.453, 8.786], [5.259, 1.018, 2.68], [8.232, 3.556, 2.646], [4.828, 4.588, 7.691], [4.008, 8.096, 8.044], [10.125, 9.685, 10.301], [7.486, 2.485, 7.822], [4.897, 9.808, 0.147], [7.455, 9.184, 3.009], [8.946, 3.847, 10.436], [4.668, 4.003, 2.679], [2.447, 1.041, 0.684], [10.322, 0.436, 2.811], [10.516, 10.732, 6.542], [7.814, 5.207, 5.85], [9.095, 8.021, 6.331], [2.291, 6.713, 1.891], [1.087, 3.544, 2.495]], "O": [[8.888, 1.813, 6.245], [2.543, 5.919, 10.89], [5.675, 9.156, 6.551], [3.113, 9.922, 7.306], [10.038, 2.552, 2.933], [8.658, 10.64, 3.792], [5.727, 3.211, 9.07], [3.854, 7.225, 6.162], [5.552, 8.766, 3.754], [4.063, 7.999, 1.133], [5.598, 5.02, 1.064], [2.822, 4.916, 3.002], [8.824, 1.973, 9.312], [0.115, 0.836, 4.871], [8.204, 10.244, 9.719], [2.973, 3.315, 8.674], [0.875, 8.017, 1.011], [2.633, 7.636, 3.729], [10.715, 8.948, 5.434], [2.007, 3.112, 0.645], [6.3, 0.678, 7.581], [0.466, 5.463, 1.956], [1.002, 1.059, 7.671], [9.412, 10.839, 1.004], [3.889, 2.263, 3.87], [1.194, 5.783, 8.706], [4.788, 6.258, 9.01], [1.295, 3.144, 4.6], [6.415, 2.951, 3.367], [9.427, 6.065, 6.839], [10.911, 3.571, 9.908], [7.916, 8.047, 8.121], [8.463, 10.1, 6.657], [0.094, 3.457, 6.943], [3.112, 10.431, 4.479], [7.895, 4.754, 8.907], [6.587, 10.568, 1.614], [2.448, 8.543, 9.408], [8.301, 7.579, 2.111], [1.271, 1.149, 2.39], [1.248, 6.164, 5.542], [8.712, 5.034, 1.177], [7.672, 7.294, 4.917], [3.934, 1.557, 6.71], [6.43, 3.581, 6.4], [0.014, 9.552, 8.29], [0.85, 10.946, 10.507], [5.077, 5.757, 4.243], [3.52, 4.265, 6.134], [9.012, 4.25, 4.521], [4.539, 2.378, 1.206], [5.904, 0.689, 10.347], [5.893, 0.573, 4.765], [3.335, 0.312, 9.859], [5.403, 9.153, 9.211], [7.687, 2.567, 0.737], [3.796, 10.692, 1.72], [6.273, 6.16, 6.95], [6.675, 7.2, 10.715], [10.074, 7.506, 10.233]], "Sn": [[3.082, 5.785, 4.878], [5.695, 7.446, 5.269], [1.803, 10.451, 8.786], [6.983, 6.521, 8.914], [7.009, 9.845, 8.143], [1.115, 7.272, 10.053], [4.425, 10.686, 5.929], [10.314, 2.785, 5.114], [1.803, 4.235, 9.994], [7.727, 0.618, 0.152]], "Zn": [[7.102, 6.256, 1.339], [2.209, 1.147, 4.093], [7.748, 0.439, 5.328], [5.291, 2.567, 5.217], [5.803, 3.234, 0.052], [3.755, 9.136, 2.985], [1.233, 8.034, 4.959], [4.697, 6.533, 0.022], [10.627, 2.215, 8.53], [0.228, 5.46, 7.026]]}}, "run_times": ["r²SCAN response to a field in our DFT code, 4 runs (100 to 102 atoms): 28 to 35 s each on one H100."]}